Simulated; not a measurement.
{"formula": "TiV2Pt9", "space_group": "P4/mmm", "property": "relaxed structure and formation energy", "method": {"name": "r²SCAN", "program": "our DFT code", "known_error": "On magnetic metals in our tests, it missed measured formation enthalpies by 0.08 eV per atom and volumes by 2% on average. Its competing phases and elements may have used any of our builds. Put on one zero, their energies agreed within 0.13 meV per atom in nine of ten, but about one magnetic run in fifty ended in another state."}, "notes": ["A learned potential took the relaxation's first steps, and DFT finished it. No distortion of lower symmetry was looked for, except any that an order of spins or orbitals brings, so the crystal may be unstable against one.", "The values with spin–orbit coupling rest on a further run, with no atom moved and the spins started along c. All the others leave it out. In our tests on six compounds, our DFT code and VASP differed by 0.01 eV per atom on average in the coupling's effect on the formation energy.", "The hull is built from a list of measured and predicted phases of these elements, in the same method. Most of those were relaxed by a learned potential and then loosely by DFT, which in a few left the potential's cell as it was.", "In our tests the cohesive energies of 22 transition metals missed by 0.4 eV per atom on average, and a compound carries its elements' errors in proportion.", "The states at the Fermi level are averaged over about 0.1 eV.", "A label such as Pt1 counts that element's sites, in the structure's order.", "The formation energy is relative to ω-Ti (lower in r²SCAN than its usual form), bcc V and fcc Pt.", "Our list of phases has no other structure of this formula, so none was compared.", "r²SCAN can give a metal moments that are too large, or that the real one lacks, and can choose the wrong order."], "structure": {"cell": {"a": 3.908, "c": 11.727}, "sites": [["Ti", "1a", 0, 0, 0], ["V", "2g", 0, 0, 0.3356], ["Pt", "1c", 0.5, 0.5, 0], ["Pt", "2e", 0, 0.5, 0.5], ["Pt", "2h", 0.5, 0.5, 0.3332], ["Pt", "4i", 0, 0.5, 0.1661]], "relaxed_in": "r²SCAN", "before_relaxation": {"source": "a calculated one from the Alexandria database", "space_group": "P4/mmm", "cell": {"a": 3.928, "c": 11.805}, "sites": [["Ti", "1a", 0, 0, 0], ["V", "2g", 0, 0, 0.3355], ["Pt", "1c", 0.5, 0.5, 0], ["Pt", "2e", 0, 0.5, 0.5], ["Pt", "2h", 0.5, 0.5, 0.3335], ["Pt", "4i", 0, 0.5, 0.1669]]}}, "values": {"formation_energy_eV_per_atom": -0.656, "energy_above_hull_meV_per_atom": 0, "cohesive_energy_eV_per_atom": 6.09, "band_gap_eV": 0.0, "states_at_fermi_level_per_eV_per_atom": 0.68, "unenhanced_sommerfeld_coefficient_mJ_per_K2_per_mol_of_atoms": 1.6, "density_g_per_cm3": 17.67, "volume_Å3_per_atom": 14.92, "magnetic_order": "ferromagnetic", "kind_of_order_is_decided_in_this_method": true, "net_moment_μB_per_formula_unit": 3.1, "formation_energy_with_spin_orbit_eV_per_atom": -0.638, "band_gap_with_spin_orbit_eV": 0.0, "states_at_fermi_level_with_spin_orbit_per_eV_per_atom": 0.65, "dimensions_of_bonding": 3, "is_polar": false, "nearest_neighbours_Å": {"V–Pt": 2.75, "Pt–Pt": 2.76, "Ti–Pt": 2.76}, "neighbours": {"Ti": "12 Pt at 2.76 Å [cuboctahedron]", "V": "12 Pt (4 at 2.75, 4 at 2.76 and 4 at 2.79 Å) [cuboctahedron]", "Pt1": "8 Pt at 2.76 Å and 4 Ti at 2.76 Å [cuboctahedron]", "Pt2": "4 V at 2.75 Å and 8 Pt at 2.76 Å [cuboctahedron]", "Pt3": "4 V at 2.76 Å and 8 Pt (4 at 2.76 and 4 at 2.77 Å) [cuboctahedron]", "Pt4": "2 Ti at 2.76 Å, 8 Pt (6 at 2.76 and 2 at 2.77 Å) and 2 V at 2.79 Å [cuboctahedron]"}, "shortest_distances_of_other_pairs_Å": {"V–V": 3.86, "Ti–Ti": 3.91, "Ti–V": 3.94}, "lowest_mixture_of_other_formulas": [{"formula": "VPt3", "space_group": "Pm-3m", "share_of_atoms": 0.667, "formation_energy_eV_per_atom": -0.524, "structure_is_from": "the Materials Project"}, {"formula": "TiPt3", "space_group": "P6_3/mmc", "share_of_atoms": 0.333, "formation_energy_eV_per_atom": -0.919, "structure_is_from": "the Materials Project"}], "energy_above_that_mixture_meV_per_atom": -1}, "run_times": {"relaxation_and_ground_state": ["The learned potential PET-OMat, first guess at the structure, which DFT may not use (12 atoms): 11 s on 4 vCPUs (AMD EPYC).", "Our DFT code, r²SCAN single point, 4 runs (12 atoms): from 15 s (256 k-points, light settings) to 45 s (256 k-points, spin-polarised, light settings) on 4 vCPUs (AMD EPYC), summing to 1.8 min.", "Our DFT code, r²SCAN single point, 14 runs (spin-polarised): from 14 s (24 atoms, 128 k-points, light settings) to 68 s (48 atoms, 64 k-points, light settings) on 16 vCPUs, summing to 6.2 min.", "Our DFT code, r²SCAN relaxation (12 atoms, 196 k-points, spin-polarised, 5 steps): 15 s on 16 vCPUs (AMD EPYC).", "Our DFT code, r²SCAN single point with band energies (12 atoms, 648 k-points, bands at 126 k-points, spin-polarised): 32 s on 16 vCPUs (AMD EPYC).", "Our DFT code, r²SCAN single point with density of states (12 atoms, 128 k-points, 1,024-point k-mesh for the density of states, spin-polarised): 17 s on 16 vCPUs (AMD EPYC).", "Our DFT code, r²SCAN+SOC single point with density of states (12 atoms, 128 k-points, 1,024-point k-mesh for the density of states): 58 s on 16 vCPUs (AMD EPYC).", "Together these used 2.3 vCPU-hours."]}}